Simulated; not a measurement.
{"formula": "BaAu2As2", "space_group": "C2/m", "property": "optical response and colour of a metal", "method": {"name": "r²SCAN", "program": "dft", "known_error": "In our tests on 21 metals, its reflectance near 633 nm missed the measured one by 4 percentage points in the median, but by 19 to 28 in copper, TiN and AuAl₂, and in an earlier test by 38 in VN."}, "notes": ["The spectrum is that of independent particles, without local fields or spin–orbit coupling. The free electrons' damping isn't calculated, but taken as 0.1 eV. The transitions between bands are smeared by 0.1 eV, and their lifetimes, which would smooth peaks and dips, are left out.", "A reflectance is a flat surface's at normal incidence, and the colour is that of its mirror reflection in daylight. They and ε are means over polarisations. The film is free-standing and has that mean ε, and the sunlight is AM1.5G. The sphere is far smaller than the wavelength, and a value for a range is a mean over photon energy.", "r²SCAN puts the filled d bands of Au too high, so any transitions from them begin too low, in a true metal by some tenths of an eV.", "The lowest plasmon is taken as the first energy at which ε₁ rises through zero with an ε₂ under 2, or under 5 if that zero is sharp. The strongest peak of energy loss can lie far higher. Over 8 eV ε₁ often grazes zero, so the plasmon can be many eV wide, and another zero could have counted. Its energy hasn't been tested against measurement."], "caution": "The crystal's structure or ground state is in some doubt; see the notes after the results.", "values": {"unscreened_plasma_energy_of_free_electrons_eV": 2.09, "least_unscreened_plasma_energy_over_polarisations_eV": 1.56, "polarisation_of_plasmon_and_onset": "in the direction in which the crystal conducts best", "lowest_plasmon_eV": 12.6, "interband_onset_eV": null, "reflectance_percent": {"450 nm": 46, "550 nm": 48, "633 nm": 48, "650 nm": 49}, "permittivity_at_633_nm": {"ε1": 4.8, "ε2": 17}, "interband_ε2": {"0.5 eV": 22, "0.75 eV": 23, "1 eV": 24, "1.25 eV": 26, "1.5 eV": 22, "2 eV": 16, "3 eV": 14, "5 eV": 6.8}, "colour_CIELAB": {"L*": 75, "a*": 0, "b*": 2, "C*": 2}, "sunlight_absorbed_by_an_opaque_piece_percent": 50, "daylight_through_a_10_nm_film_percent": 29, "width_of_hyperbolic_range_eV": 0.0, "absorption_of_a_small_sphere_in_water_um2_per_um3": {"400 to 700 nm": 15, "700 to 1350 nm": 4.6}, "mean_interband_ε2_from_800_to_2500_nm": 24}, "structure": {"cell": {"a": 6.912, "b": 6.589, "c": 6.165, "beta": 123.57}, "sites": [["Ba", "2a", 0, 0, 0], ["Au", "4h", 0, 0.2155, 0.5], ["As", "4i", 0.4144, 0, 0.7514]], "relaxed_in": "r²SCAN", "starting_structure": "a calculated one from the Alexandria database"}, "ground_state": {"method": "r²SCAN", "program": "dft", "energy_above_hull_meV_per_atom": 90, "magnetic_order": "none"}, "notes_on_the_results": {"notes": ["The free electrons' plasma energy is 2.09 eV (2.8 at 12° from c, 1.6 at 21° from a and 1.6 along b). The plasmon is given for light polarised in the direction in which the crystal conducts best. That polarisation's ε₁ first rises through zero at 0.50 eV, but with an ε₂ of 41 that is too damped to count as a plasmon. The lowest zero that is sharp, or has little loss, is the plasmon at 12.60 eV.", "Up to 8 eV, the mean ε₂ of the transitions between bands has a local peak of 26 at 1.2 eV. For light polarised in the direction in which the crystal conducts best, the ε₂ of the transitions between bands is already over 1 at 0.3 eV, the lowest energy that is looked at, so no onset is given. A clear window, in which it stays under 1 just above the plasmon, is looked for only where the plasmon lies under 5 eV.", "At 633 nm, by axis, ε is −3.5 + 19i nearly perpendicular to the ab plane, 6.6 + 17i at 6° from a and 11 + 14i along b. Depending on the polarisation, the reflectance runs from 42 to 57%, a contrast of 14 points by the unrounded values.", "The absorption of a small sphere of it in water has no strong, clear peak between 0.5 and 5 eV, but rises to 60 μm² per μm³ by 5 eV. The sphere's plasmon needs ε₁ near −3.5 and a small ε₂.", "From 1.34 eV to 5.18 eV, ε₁ is negative for one polarisation and positive for another, and that is the widest of several such stretches. But to count as hyperbolic it has to be larger in size than ε₂ in both, and no such range is 0.05 eV wide. Within that stretch it comes nearest at 2.48 eV, where ε is −4.2 + 12i nearly perpendicular to the ab plane and 9.7 + 14i along b.", "The remaining notes are on the crystal's structure and ground state.", "Another structure of this formula, one built by analogy in space group P2_1/m, lies 36 meV per atom below the crystal."]}, "run_times": {"this_property": ["r²SCAN single point with independent-particle optics (5 atoms, 567 k-points, 79 bands, k·p interpolation between the k-points): 2.2 min on 4 vCPUs (Intel Xeon)."]}}